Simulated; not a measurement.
{"formula": "Ba2AlSi", "space_group": "P2_1/m", "property": "relaxed structure and formation energy", "method": {"name": "r²SCAN", "program": "dft", "known_error": "On alloys and other crystals with few anions or none in our tests, it missed measured formation enthalpies by 0.05 eV per atom and volumes by 1.5% on average. Its competing phases and elements may have used any of our builds. Put on one zero, their energies agreed within 0.13 meV per atom in nine of ten, but about one magnetic run in fifty ended in another state."}, "notes": ["A learned potential took the relaxation's first steps, and DFT finished it. No distortion of lower symmetry was looked for, except any that an order of spins or orbitals brings, so the crystal may be unstable against one.", "The hull is built from a list of measured and predicted phases of these elements, in the same method. Most of those were relaxed by a learned potential and then loosely by DFT, which in a few left the potential's cell as it was.", "The states at the Fermi level are averaged over about 0.1 eV.", "A label such as Ba1 counts that element's sites, in the structure's order.", "The formation energy is relative to bcc Ba, fcc Al and diamond Si."], "caution": "Some of these results are doubtful; see the notes after them.", "structure": {"cell": {"a": 6.832, "b": 4.331, "c": 9.901, "beta": 107.88}, "sites": [["Ba", "2e", 0.2051, 0.25, 0.4272], ["Ba", "2e", 0.7171, 0.25, 0.9313], ["Al", "2e", 0.6688, 0.25, 0.2748], ["Si", "2e", 0.1622, 0.25, 0.7825]], "relaxed_in": "r²SCAN", "before_relaxation": {"source": "a calculated one from the Alexandria database", "space_group": "P2_1/m", "cell": {"a": 6.901, "b": 4.312, "c": 9.927, "beta": 108.67}, "sites": [["Ba", "2e", 0.2101, 0.25, 0.4293], ["Ba", "2e", 0.7161, 0.25, 0.928], ["Al", "2e", 0.6742, 0.25, 0.2735], ["Si", "2e", 0.161, 0.25, 0.7815]]}}, "values": {"formation_energy_eV_per_atom": -0.389, "energy_above_hull_meV_per_atom": 39, "cohesive_energy_eV_per_atom": 3.47, "band_gap_eV": 0.0, "states_at_fermi_level_per_eV_per_atom": 0.4, "unenhanced_sommerfeld_coefficient_mJ_per_K2_per_mol_of_atoms": 0.93, "density_g_per_cm3": 3.93, "volume_Å3_per_atom": 34.85, "magnetic_order": "ferromagnetic", "kind_of_order_is_decided_in_this_method": false, "net_moment_μB_per_formula_unit": 0.78, "dimensions_of_bonding": 3, "is_polar": false, "nearest_neighbours_Å": {"Al–Si": 2.6, "Ba–Si": 3.46}, "neighbours": {"Ba1": "3 Si (2 at 3.48 and 1 at 3.62 Å), 4 Al (1 at 3.51, 2 at 3.55 and 1 at 3.90 Å) and 8 Ba (2 at 4.14, 4 at 4.33 and 2 at 4.41 Å)", "Ba2": "4 Si (2 at 3.46, 1 at 3.62 and 1 at 3.76 Å), 3 Al (1 at 3.52 and 2 at 3.54 Å) and 8 Ba (2 at 4.22, 2 at 4.27 and 4 at 4.33 Å)", "Al": "2 Si at 2.60 Å (113° apart) and 7 Ba at 3.51 to 3.90 Å", "Si": "2 Al at 2.60 Å (113° apart) and 7 Ba at 3.46 to 3.76 Å"}, "lowest_mixture_of_other_formulas": [{"formula": "Ba3Al2Si2", "space_group": "Immm", "share_of_atoms": 0.51, "formation_energy_eV_per_atom": -0.46, "structure_is_from": "the Materials Project"}, {"formula": "Ba2Si", "space_group": "Pnma", "share_of_atoms": 0.312, "formation_energy_eV_per_atom": -0.448, "structure_is_from": "the Materials Project"}, {"formula": "Ba7Al10", "space_group": "R-3m", "share_of_atoms": 0.177, "formation_energy_eV_per_atom": -0.299, "structure_is_from": "the Materials Project"}], "energy_above_that_mixture_meV_per_atom": 39}, "notes_on_the_results": {"notes": ["Another structure of this formula, one from Alexandria in space group Amm2, lies 5 meV per atom below the crystal, which counts as a tie, and has nearly the same volume.", "The magnetic order is undecided, since a rougher run with opposed spins, which are slight within the atomic spheres, ended near or below parallel spins and wasn't followed up. DFT often gives a metal weak moments that the real one lacks, so this one's may not be real."]}, "run_times": {"relaxation_and_ground_state": ["The learned potential PET-MAD, first guess at the structure, which DFT may not use (8 atoms): 10 s on 4 vCPUs (AMD EPYC).", "r²SCAN single point, 7 runs (8 atoms): from 12 s (120 k-points, light settings) to 36 s (120 k-points, spin-polarised, light settings) on 4 vCPUs (Intel Xeon), summing to 2.9 min.", "r²SCAN single point, 6 runs: from 12 s (8 atoms, 324 k-points) to 19 s (16 atoms, 60 k-points, spin-polarised, light settings) on 16 vCPUs (Intel Xeon), summing to 93 s.", "r²SCAN relaxation, 2 runs (8 atoms, 140 k-points, 5 steps): 13 s and 25 s (spin-polarised) on 16 vCPUs (Intel Xeon).", "r²SCAN single point with band energies (8 atoms, 324 k-points, bands at 234 k-points, spin-polarised): 33 s on 16 vCPUs (Intel Xeon).", "Together these used 56 vCPU-minutes."]}}